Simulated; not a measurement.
{"formula": "Ca3Ru2O7", "space_group": "P2/c", "property": "surface energy and work function", "of": {"face": "(1 0 0)", "termination": "O, with Ca at 0.19 Å beneath it as cut"}, "method": {"name": "r²SCAN on a slab", "program": "dft", "known_error": "In our r²SCAN tests on four faces of Fe and Ni, work functions were 0.25 to 1.0 eV too low, and Fe's mean surface energy matched measurement; other magnets' are untested."}, "notes": ["The slab was started in the crystal's magnetic order, and no other was tried at the face.", "The surface stress is rough: in our test on one face of a metal, it went from 0.8 to 1.9 N/m with the mesh and the thickness.", "The moments are sizes, for each element's outermost atoms, however deep those lie. Each is within a sphere whose radius is about 0.4 of its atom's shortest bond, so a change in that bond at the face changes the value by that alone.", "The cut breaks 13.7 Ca–O (2.27 Å) bonds per nm², for the two new faces together.", "The slab is bare and stoichiometric. A learned potential (PET-OMat) chose its cut and starting positions, from which r²SCAN relaxed it. A reconstruction may have been missed, and no other thickness was tried.", "The remaining notes are on the crystal's structure and ground state.", "Without a U, r²SCAN can turn an insulating oxide or halide with moments into a metal.", "r²SCAN can give a metal moments that are too large, or that the real one lacks, and can choose the wrong order."], "caution": "The crystal's structure or ground state is in some doubt; see the notes after the results.", "values": {"surface_energy_J_per_m2": 0.84, "work_function_eV": 2.49, "tensile_surface_stress_averaged_over_directions_N_per_m": -0.2, "outer_atoms_move_out_from_slab_middle_A": {"O": -0.04}, "moment_within_spheres_of_topmost_atoms_μB": {"Ru": 1.13}, "their_moment_within_spheres_in_the_crystal_μB": {"Ru": 1.12}}, "structure": {"cell": {"a": 10.275, "b": 5.452, "c": 5.358, "beta": 103.96}, "sites": [["Ca", "2e", 0, 0.2413, 0.25], ["Ca", "4g", 0.3766, 0.2716, 0.4616], ["Ru", "4g", 0.1964, 0.2477, 0.848], ["O", "2e", 0, 0.8137, 0.25], ["O", "4g", 0.1734, 0.446, 0.5294], ["O", "4g", 0.2172, 0.0574, 0.1667], ["O", "4g", 0.3957, 0.2914, 0.9315]], "relaxed_in": "r²SCAN", "starting_structure": "a guess, made by putting other elements into another crystal's structure, and relaxing or resizing it with learned potentials", "slab": {"atoms": 96, "thickness_A": 19.9, "surface_cell": {"a": 5.36, "b": 10.9, "gamma": 90.0}}}, "ground_state": {"method": "r²SCAN", "program": "dft", "energy_above_hull_meV_per_atom": 30, "magnetic_order": "ferromagnetic", "kind_of_order_is_decided_in_this_method": false}, "notes_on_the_results": {"notes": ["The remaining notes are on the crystal's structure and ground state.", "The crystal's relaxation began in space group Ccce with 24 atoms in the primitive cell, and didn't keep that symmetry.", "Another structure of this formula, one from the Materials Project in space group Cmc2_1, lies 23 meV per atom below the crystal.", "The magnetic order is undecided, since an order that lay near or below parallel spins in rougher runs has no final run on this structure.", "The ground state leaves out spin–orbit coupling, which is strong on Ru, and can change or remove the moments, and with them the order and any gap."]}, "run_times": {"this_property": ["The learned potential PET-OMat, first guess at the structure, which DFT may not use (48 atoms): 14 s on 4 vCPUs (AMD EPYC).", "The learned potential PET-OMat, screening and relaxations of candidate slabs, 4 runs: from 2.6 min (at most 96 atoms, 1 face) to 6.6 min (at most 161 atoms, 5 faces) on 16 vCPUs, summing to 18 min.", "r²SCAN relaxation in a fixed cell, 4 runs (96 atoms, spin-polarised, cell with vacuum, 6 steps): from 2.6 min (28 k-points) to 6.4 min (14 k-points) on 16 vCPUs, summing to 19 min.", "r²SCAN single point, 7 runs (spin-polarised): from 2.0 min (48 atoms, 325 k-points) to 7.3 min (96 atoms, 25 k-points, cell with vacuum) on 16 vCPUs, summing to 32 min.", "Together these used 18 vCPU-hours.", "These runs were for 4 cuts of its faces together."]}}